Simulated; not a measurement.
{"formula": "NaSbO3", "space_group": "R-3", "property": "lattice thermal conductivity", "of": {"temperature_K": 600}, "method": {"name": "the phonons' Boltzmann equation with three-phonon, four-phonon and isotope scattering, and wave-like tunnelling between branches, on forces from r²SCAN", "program": "The DFT code, phono3py 4.13 and FourPhonon 1.3, with our own scripts for the force constants", "known_error": "In our test of r²SCAN near 300 K on 44 crystals that are bonded in three dimensions, it lay typically 13% above single crystals' measured values and 50% above polycrystals', and one in ten was off by a factor of 2."}, "notes": ["The conductivity is a mean over directions, for the perfect lattice as it is at 0 K, whether or not that survives to this temperature.", "The force constants were fitted to the forces in 142 randomly displaced supercells, with Born charges found by perturbation theory with r²SCAN.", "The strongest bonds set the cubic forces' share, which says little of a loosely held atom.", "The carriers' medians are weighted by the heat that each mode carries, and that of the free path needn't be the product of the other two. These medians follow whichever modes still carry the heat, so more scattering can raise them.", "The carriers' speed along a direction is only its part that way, and the figures that name no direction are of the mean.", "Branches are counted from the lowest at each wavevector.", "The phonons' mesh has 1,089 wavevectors, and a listed mode's share of the heat is that of all its equivalent wavevectors together. The modes nearest Γ also stand for the longer waves that the mesh misses, so their shares, and those of the lowest frequencies, depend on the mesh.", "Tunnelling between branches is in the conductivity, and is left out of the shares of the heat and of the medians.", "Wavevectors q are in the reciprocal axes of the conventional cell.", "The values leave out spin–orbit coupling.", "The remaining notes are on the crystal's structure and ground state.", "The gap in r²SCAN is typically 20 to 30% too narrow, by our tests."], "caution": "The crystal's structure or ground state is in some doubt; see the notes after the results.", "structure": {"cell": {"a": 5.313, "c": 15.901}, "sites": [["Na", "6c", 0, 0, 0.1396], ["Sb", "6c", 0, 0, 0.3393], ["O", "18f", 0.0102, 0.3881, 0.9295]], "relaxed_in": "r²SCAN", "starting_structure": "a measured one from the Crystallography Open Database"}, "values": {"conductivity_W_per_m_K": 4.2, "conductivity_by_axis_W_per_m_K": {"a": 5.5, "b": 5.5, "c": 1.6}, "isotopically_pure_conductivity_W_per_m_K": 4.2, "conductivity_in_100_nm_grains_W_per_m_K": 3.3, "conductivity_by_axis_within_one_100_nm_grain_W_per_m_K": {"a": 4.3, "b": 4.3, "c": 1.3}, "frequency_below_which_heat_is_carried_in_100_nm_grains_cm-1": {"50%": 82, "90%": 211}, "percent_of_heat_by_the_lowest_three_branches_in_100_nm_grains": 82, "lattice_thermal_diffusivity_mm2_per_s": 1.4, "isochoric_heat_capacity_MJ_per_m3_K": 2.95, "heat_carriers": {"median_free_path_nm": 17, "median_speed_km_per_s": 3.3, "median_lifetime_ps": 5.0, "percent_of_heat_capacity_that_carries_half_the_heat": 1.1}, "heat_carriers_along_the_best_direction": {"median_speed_km_per_s": 2.9, "median_lifetime_ps": 4.7, "percent_of_heat_capacity_that_carries_half_the_heat": 0.61}, "heat_carriers_along_the_worst_direction": {"median_speed_km_per_s": 2.0, "median_lifetime_ps": 6.3, "percent_of_heat_capacity_that_carries_half_the_heat": 0.26}, "frequency_below_which_heat_is_carried_cm-1": {"50%": 75, "90%": 174}, "percent_of_heat_by_frequency_cm-1": {"0 to 50": 34, "50 to 100": 38, "100 to 150": 17, "150 to 200": 4, "200 to 250": 2, "250 to 300": 1, "over 300": 5}, "percent_of_heat_by_branch": {"1": 18, "2": 30, "3": 38, "4": 2, "5": 1, "6": 2, "7 to 30": 10}, "modes_that_carry_the_most_heat": [{"branch": 3, "at": "q = (1/11, 0, 0)", "equivalent_wavevectors": 6, "frequency_cm-1": 44, "speed_km_per_s": 6.6, "lifetime_ps": 25, "percent_of_heat": 8.6}, {"branch": 2, "at": "q = (1/11, 0, 0)", "equivalent_wavevectors": 6, "frequency_cm-1": 23, "speed_km_per_s": 3.5, "lifetime_ps": 43, "percent_of_heat": 4.0}, {"branch": 3, "at": "q = (1/11, 1/11, 0)", "equivalent_wavevectors": 6, "frequency_cm-1": 75, "speed_km_per_s": 6.2, "lifetime_ps": 8.4, "percent_of_heat": 2.0}, {"branch": 3, "at": "q = (1/11, 0, 1/3)", "equivalent_wavevectors": 6, "frequency_cm-1": 49, "speed_km_per_s": 6.0, "lifetime_ps": 7.6, "percent_of_heat": 2.0}, {"branch": 3, "at": "q = (2/11, 0, 0)", "equivalent_wavevectors": 6, "frequency_cm-1": 87, "speed_km_per_s": 6.2, "lifetime_ps": 8.1, "percent_of_heat": 1.8}, {"branch": 3, "at": "q = (0, 1/11, 1/3)", "equivalent_wavevectors": 6, "frequency_cm-1": 47, "speed_km_per_s": 5.8, "lifetime_ps": 7.1, "percent_of_heat": 1.8}, {"branch": 2, "at": "q = (1/11, 1/11, 0)", "equivalent_wavevectors": 6, "frequency_cm-1": 40, "speed_km_per_s": 3.4, "lifetime_ps": 22, "percent_of_heat": 1.6}, {"branch": 2, "at": "q = (2/11, −1/11, 1/3)", "equivalent_wavevectors": 6, "frequency_cm-1": 40, "speed_km_per_s": 3.3, "lifetime_ps": 24, "percent_of_heat": 1.5}], "heat_capacity_weighted_anharmonic_linewidth_percent_of_frequency": 3.1, "cubic_forces_at_classical_thermal_displacements_percent_of_harmonic": 19, "four_phonon_percent_of_heat_carrying_phonons_scattering": 14, "tunnelling_percent_of_conductivity": 8}, "ground_state": {"method": "r²SCAN", "program": "dft", "energy_above_hull_meV_per_atom": 0, "magnetic_order": "none"}, "notes_on_the_results": {"notes": ["The conductivity would be 16% higher without four-phonon scattering, and unchanged in the relaxation-time approximation.", "Our own correction for the longest sound waves, which phono3py's mesh samples poorly, gives 9% of the conductivity.", "The grains' walls are taken to scatter every phonon. The conductivity in grains includes 0.36 W/(m K) of tunnelling, which was calculated again with the walls' scattering added to the modes' widths. The values by axis within one grain include tunnelling.", "Tunnelling isn't calculated again for the mean values without four-phonon scattering and with one isotope of each element, but is held at 0.36 W/(m K).", "By the fitted force constants, the lowest optical mode at Γ is 157 cm⁻¹, moving the atoms mostly along c, with 79% of its kinetic energy on Sb and 17% on Na; and the lowest mode of the waves that double the cell, at q = (0, 0, 3/2), is 48 cm⁻¹, moving the atoms mostly perpendicular to c, with 71% of its kinetic energy on Sb and 25% on O. A mode can be low because its atoms are heavy, so these shares needn't show which atom is held most loosely.", "A separate calculation of its harmonic spectrum, by frozen waves, found no imaginary mode at its own wavevectors.", "The remaining notes are on the crystal's structure and ground state.", "Learned potentials relaxed some other structures of this formula and put them higher, and DFT didn't calculate them, so one may still be lower."]}, "run_times": {"this_property": ["Drawing of randomly displaced supercells: 2 s on 4 vCPUs (AMD EPYC).", "r²SCAN single point, 144 runs: from 7 s (30 atoms, 2×2×2 k-mesh) to 27 s (50 atoms, 2×2×2 k-mesh) on 4 vCPUs (AMD EPYC), summing to 34 min.", "r²SCAN single point, 2 runs (50 atoms, 12 k-points): 8 to 10 s each on 16 vCPUs (AMD EPYC).", "r²SCAN DFPT permittivity and Born charges with their ground state (10 atoms, 81 k-points, further k-points of its own for the field's response): 9 s on 16 vCPUs (AMD EPYC).", "phono3py and FourPhonon, phonon Boltzmann transport with three-phonon scattering and randomly sampled four-phonon processes, after a fit of force constants to given forces (10 atoms, 1,089 three-phonon q-points): 3.6 min on 16 vCPUs (AMD EPYC).", "Together these used 3.3 vCPU-hours."]}}